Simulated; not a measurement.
{"formula": "InTeSe3", "space_group": "P2_1/m", "property": "optical response and colour of a metal", "method": {"name": "r²SCAN+rVV10", "program": "dft", "known_error": "In our tests on 21 metals, its reflectance near 633 nm missed the measured one by 4 percentage points in the median, but by 19 to 28 in copper, TiN and AuAl₂, and in an earlier test by 38 in VN."}, "notes": ["The spectrum is that of independent particles, without local fields or spin–orbit coupling. The free electrons' damping isn't calculated, but taken as 0.1 eV. The transitions between bands are smeared by 0.1 eV, and their lifetimes, which would smooth peaks and dips, are left out.", "A reflectance is a flat surface's at normal incidence, and the colour is that of its mirror reflection in daylight. They and ε are means over polarisations. The film is free-standing and has that mean ε, and the sunlight is AM1.5G. The sphere is far smaller than the wavelength, and a value for a range is a mean over photon energy.", "Local fields would change ε most for light polarised perpendicular to its layers."], "caution": "Some of these results are doubtful; see the notes after them.", "values": {"unscreened_plasma_energy_of_free_electrons_eV": null, "polarisation_of_plasmon_and_onset": "none, as they are those of the mean ε", "lowest_plasmon_eV": null, "interband_onset_eV": null, "reflectance_percent": {"450 nm": 46, "550 nm": 47, "633 nm": 48, "650 nm": 48}, "permittivity_at_633_nm": {"ε1": 13, "ε2": 20}, "interband_ε2": {"0.5 eV": 2.2, "0.75 eV": 3.1, "1 eV": 5.5, "1.25 eV": 9.6, "1.5 eV": 13, "2 eV": 21, "3 eV": 12, "5 eV": 5.5}, "colour_CIELAB": {"L*": 74, "a*": -1, "b*": 1, "C*": 1}, "sunlight_absorbed_by_an_opaque_piece_percent": 55, "daylight_through_a_10_nm_film_percent": 23, "width_of_hyperbolic_range_eV": 0.09, "absorption_of_a_small_sphere_in_water_um2_per_um3": {"400 to 700 nm": 13, "700 to 1350 nm": 2.4}, "mean_interband_ε2_from_800_to_2500_nm": 6.7}, "structure": {"cell": {"a": 6.946, "b": 3.886, "c": 10.322, "beta": 91.99}, "sites": [["In", "2e", 0.2238, 0.25, 0.0189], ["Te", "2e", 0.3396, 0.25, 0.6468], ["Se", "2e", -0.0729, 0.25, 0.8403], ["Se", "2e", 0.5812, 0.25, 0.142], ["Se", "2e", 0.7506, 0.25, 0.5204]], "relaxed_in": "r²SCAN+rVV10", "starting_structure": "a calculated one from the Alexandria database"}, "ground_state": {"method": "r²SCAN+rVV10", "program": "dft", "energy_above_hull_meV_per_atom": 63, "magnetic_order": "none"}, "notes_on_the_results": {"notes": ["In this method it is a semimetal, whose few free carriers depend on how the Fermi level is smeared. Their plasma energy comes out about 1.3 eV (2.1 along b, 0.9 at 4° from a and 0.2 nearly perpendicular to the ab plane), which is too rough to count as a value, and the plasmon gets none either.", "Up to 8 eV, the mean ε₂ of the transitions between bands has a local peak of 21 at 2.0 eV. It is already over 1 at 0.3 eV, the lowest energy that is looked at, so no onset is given.", "At 633 nm, by axis, ε is 4.6 + 12i at 25° from a, 16 + 31i along b and 18 + 18i at 27° from c. Depending on the polarisation, the reflectance runs from 38 to 56%, a contrast of 18 points.", "The absorption of a small sphere of it in water has no strong, clear peak between 0.5 and 5 eV, but rises to 70 μm² per μm³ by 5 eV. The sphere's plasmon needs ε₁ near −3.5 and a small ε₂.", "From 0.3 eV, the lowest energy that is looked at, to 0.39 eV the crystal is hyperbolic: ε₁ is negative for one polarisation and positive for another, and in both larger in size than ε₂. The loss matters least at 0.30 eV, where ε is −24 + 14i along b and 25 + 3.1i at 7° from c. Its upper end is set by the negative ε₁, and just beyond it ε is −5.9 + 6.2i along b.", "The remaining notes are on the crystal's structure and ground state.", "The crystal's relaxation moved far from the starting structure."]}, "run_times": {"this_property": ["r²SCAN+rVV10 single point with independent-particle optics (10 atoms, 240 k-points, 76 empty bands): 21 min on 16 vCPUs (AMD EPYC)."]}}